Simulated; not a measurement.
{"formula": "Ti3O5", "space_group": "C2/m", "property": "surface energy and work function", "of": {"face": "(0 0 1)", "terminations": ["half a plane of TiO, with O at 1.15 Å beneath it as cut", "half a plane of TiO, with O at 1.39 Å beneath it as cut"]}, "method": {"name": "r²SCAN on a slab", "program": "dft", "known_error": "In our r²SCAN tests on four faces of Fe and Ni, work functions were 0.25 to 1.0 eV too low, and Fe's mean surface energy matched measurement; other magnets' are untested."}, "notes": ["Those differ slightly, which adds to the error of any difference between the runs, and can by itself fail a check.", "The slab was started in the crystal's magnetic order, and no other was tried at the face.", "The surface stress is rough: in our test on one face of a metal, it went from 0.8 to 1.9 N/m with the mesh and the thickness.", "The moments are sizes, for each element's outermost atoms, however deep those lie. Each is within a sphere whose radius is about 0.4 of its atom's shortest bond, so a change in that bond at the face changes the value by that alone.", "The cut leaves half of one plane on each side, and a face that ends in a whole plane can have very different values.", "The cut breaks 16.3 Ti–O (1.87 to 2.20 Å) bonds per nm², for the two new faces together.", "The slab's two sides differ, so its energy and stress are their means, and any pair of numbers is in the order of the terminations.", "The slab's atoms weren't shaken in DFT, so any distortion that orders the orbitals at the face may have been missed. In our tests with a U on six faces whose ions have a choice of orbitals, shaking lowered two surface energies, by 12 and 23%.", "The slab is bare and stoichiometric. A learned potential (PET-OMat) chose its cut and starting positions, from which r²SCAN relaxed it, with its middle held. A reconstruction may have been missed, and no other thickness was tried.", "The remaining notes are on the crystal's structure and ground state.", "Without a U, r²SCAN can turn an insulating oxide or halide with moments into a metal.", "r²SCAN can give a metal moments that are too large, or that the real one lacks, and can choose the wrong order."], "caution": "Some of these results are doubtful; see the notes after them.", "values": {"mean_surface_energy_J_per_m2": 1.02, "work_function_eV": [2.88, 2.93], "mean_tensile_surface_stress_averaged_over_directions_N_per_m": 1.0, "outer_atoms_move_out_from_slab_middle_A": [{"O": -0.06, "Ti": -0.34}, {"O": -0.1, "Ti": -0.49}], "moment_within_spheres_of_topmost_atoms_μB": [{"Ti": 0.01}, {"Ti": 0.0}], "their_moment_within_spheres_in_the_crystal_μB": [{"Ti": 0.42}, {"Ti": 0.42}]}, "structure": {"cell": {"a": 9.762, "b": 3.779, "c": 9.96, "beta": 91.56}, "sites": [["Ti", "4i", 0.1287, 0, 0.0521], ["Ti", "4i", 0.1348, 0, 0.4348], ["Ti", "4i", 0.1968, 0, 0.7561], ["O", "4i", 0.0465, 0, 0.8685], ["O", "4i", 0.0512, 0, 0.6132], ["O", "4i", 0.2338, 0, 0.2507], ["O", "4i", 0.3114, 0, 0.5729], ["O", "4i", 0.3227, 0, 0.9386]], "relaxed_in": "r²SCAN", "starting_structure": "a calculated one from the Materials Project", "slab": {"atoms": 64, "thickness_A": 19.9, "surface_cell": {"a": 3.78, "b": 9.76, "gamma": 90.0}}}, "ground_state": {"method": "r²SCAN", "program": "dft", "energy_above_hull_meV_per_atom": 11, "magnetic_order": "antiferromagnetic", "kind_of_order_is_decided_in_this_method": false}, "notes_on_the_results": {"notes": ["In r²SCAN+U (U = 1.4 eV on Ti) the crystal has a gap of 0.36 eV. Here it's relaxed and cut without the U, which our slabs keep only for closed shells, or for magnets with a clear gap. The slab's d or f electrons may still have settled in other orbitals than the crystal's, which isn't checked directly.", "Another cut of this face gives 1.03 J/m², as the mean of its two sides.", "The remaining notes are on the crystal's structure and ground state.", "Another structure of this formula, a measured one (COD 2310725) in space group C2/m too but with its atoms arranged differently, lies 6 meV per atom below the crystal.", "The magnetic order is undecided, since the lowest states are too close to rank with confidence."]}, "run_times": {"this_property": ["The learned potential PET-OMat, first guess at the structure, which DFT may not use (32 atoms): 13 s on 4 vCPUs (AMD EPYC).", "The learned potential PET-OMat, screening and relaxations of candidate slabs, 4 runs: from 61 s (at most 96 atoms, 1 face) to 4.6 min (at most 96 atoms, 8 faces) on 16 vCPUs, summing to 12 min.", "r²SCAN relaxation in a fixed cell, 3 runs (spin-polarised, cell with vacuum): from 6.0 min (64 atoms, 40 k-points, 7 steps) to 21 min (64 atoms, 30 k-points, 14 steps) on 16 vCPUs (AMD EPYC), summing to 38 min.", "r²SCAN single point, 2 runs (64 atoms, spin-polarised, cell with vacuum): 41 min (90 k-points) and 58 min (60 k-points) on 16 vCPUs (AMD EPYC).", "r²SCAN single point, 5 runs (spin-polarised): from 2.0 min (32 atoms, 630 k-points) to 8.4 min (64 atoms, 90 k-points, cell with vacuum) on 16 vCPUs (AMD EPYC), summing to 22 min.", "r²SCAN relaxation in a fixed cell (64 atoms, 40 k-points, spin-polarised, cell with vacuum, 7 steps): 62 min on 16 vCPUs (AMD EPYC).", "Together these used 62 vCPU-hours.", "These runs were for 4 cuts of its faces together."]}}